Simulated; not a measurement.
{"formula": "Fe5Si3", "space_group": "P6_3/mcm", "property": "dilute substitutional solute", "of": {"solute": "P"}, "method": {"name": "r²SCAN supercell, relaxed in a fixed cell and corrected for its strain", "program": "dft", "known_error": "In pure non-magnetic metals, plain r²SCAN missed 22 measured heats of solution by 0.13 eV on average and up to 0.5, 32 changes of volume by 0.6 Å³ and up to 3.8, with transition metals' the worst, and 18 bindings with a vacancy by 0.07 eV and up to 0.2, and all three heats at saturation were 0.3 to 0.7 eV too high; no compound was checked; no magnet was checked in this functional."}, "notes": ["One atom of P took the place of one of Si or Fe in an antiferromagnetic supercell of 64 atoms that repeats every 8.2 Å, and the atoms were relaxed in the fixed cell. Each of five unlike sites was calculated.", "An element's sites are numbered in the order in which the structure lists them.", "The remaining notes are on the crystal's structure and ground state.", "r²SCAN puts the magnetic metals Cr, Fe and Co too low in energy beside many of their compounds, so one that has been made can seem unstable, most of all where that element is among its competing phases.", "r²SCAN can give a metal moments that are too large, or that the real one lacks, and can choose the wrong order."], "caution": "The crystal's structure or ground state is in some doubt; see the notes after the results.", "values": {"heat_of_solution_from_its_element_eV": null, "heat_of_solution_at_saturation_eV": null, "change_of_volume_Å3_per_solute_atom": null}, "structure": {"cell": {"a": 6.72, "c": 4.671}, "sites": [["Fe", "4d", "1/3", "2/3", 0], ["Fe", "6g", 0.2343, 0, 0.25], ["Si", "6g", 0.6011, 0, 0.25]], "relaxed_in": "r²SCAN", "starting_structure": "a measured one from the Crystallography Open Database"}, "ground_state": {"method": "r²SCAN", "program": "dft", "energy_above_hull_meV_per_atom": 6, "magnetic_order": "antiferromagnetic"}, "notes_on_the_results": {"notes": ["With the P on Si or Fe2, a check fails. The crystal itself has a lower form, into which the defect lets it relax. With the atom put back, the supercell of 64 atoms relaxes to 3 meV per atom under the crystal, or 0.22 eV in all. There Fe has moved furthest, by 0.19 Å, and to within 0.1 Å the space group is Pmn2_1. In a metal, so small a gain may come from the sampling of k-points. So the numbers below are only as calculated, and none counts as a value.", "Its heat of solution on Si is −0.44 eV, counted from black P (space group Cmce; measured enthalpies usually start from red P or else from white P, which lies higher), so dissolving it gives off heat. That is for the growth of the host that favours the solute most, with a chemical potential, counted from the element at 0 K, of −0.39 eV for Si, in equilibrium with solid Fe₃Si from our own calculations and solid FeSi from the Materials Project. The heat would be −0.38 eV on Si, 0.55 eV on Fe2, 0.68 eV on Fe2 and 2.41 eV on Fe1, in the growth that favours each. At saturation the heat on Si is 0.30 eV, with chemical potentials, counted from the elements at 0 K, of −0.74 eV for P and −0.39 eV for Si, in equilibrium with solid FeSi from the Materials Project and solid FeP from the Materials Project. The higher the heat at saturation, the less dissolves.", "With the P on Si, relaxing moves the nearest atoms: 9 Fe by between 0.09 Å inwards and 0.12 Å outwards; 2 Si by 0.05 Å outwards. The P ends 0.06 Å off the site, and as nearest neighbours has 9 Fe at 2.25 to 2.69 Å and 2 Si at 2.79 Å. By the cell's stress and the host's bulk modulus, each atom of P would shrink the crystal by 1.3 Å³, or 12% of a mean atom's volume. The solute is set against the supercell relaxed without it, which lies 0.22 eV under the undistorted crystal. The P has next to no moment.", "On Si the P would change the volume by −2.7 Å³, and has 9 Fe at 2.28 to 2.54 Å and 2 Si at 2.77 Å. On Fe1 it would change the volume by +0.0 Å³, and has 4 Fe at 2.15 to 2.48 Å and 6 Si at 2.29 to 2.66 Å.", "With the P on Fe2, a check fails. The crystal itself has a lower form, into which the defect lets it relax. With the atom put back, the supercell of 64 atoms relaxes to 3 meV per atom under the crystal, or 0.22 eV in all. There Fe has moved furthest, by 0.19 Å, and to within 0.1 Å the space group is Pmn2_1. In a metal, so small a gain may come from the sampling of k-points. That bears only on a much dearer site's figure.", "No site between the atoms was calculated. Each cell was relaxed again after the P had been pushed 0.3 Å off its place, so that no symmetry could hold it. That lowered the cell's energy by 0.41 eV for the lone P on Fe2 and 0.50 eV for the lone P on Fe2, and the results above are for those forms. That relaxation also gained 0.07 eV for the lone P on Fe1, but a later run or check failed there, so the results above leave that out. A lower form may still have been missed. Zero-point motion and the entropy of vibrations are left out.", "The remaining notes are on the crystal's structure and ground state.", "In its magnetic order, a distortion strains the crystal by up to 1.2% and shifts atoms by up to 0.09 Å, which is averaged out in the structure that is given."]}, "run_times": {"this_property": ["Choice of a supercell: 1 s on 16 vCPUs (AMD EPYC).", "r²SCAN single point, 19 runs (spin-polarised): from 49 s (32 atoms, 490 k-points) to 17 min (64 atoms, 245 k-points) on 16 vCPUs (AMD EPYC), summing to 2.3 h.", "r²SCAN relaxation in a fixed cell, 18 runs (64 atoms, 24 k-points, spin-polarised): from 2.3 min (6 steps) to 8.7 min (18 steps) on 16 vCPUs (AMD EPYC), summing to 83 min.", "Together these used 59 vCPU-hours.", "Its runs, timed or not, include those on the perfect crystal, but not any shared ones behind its elements' energies and its competing phases."]}}